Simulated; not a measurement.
{"formula": "La2YMgTe5", "space_group": "Cmc2_1", "property": "Bader charges", "method": {"name": "r²SCAN+rVV10, with Bader's analysis of the density", "program": "our DFT code", "known_error": "In our tests on over 100 crystals, our DFT code's and VASP's mean charges of an element differed by 0.01 e in the median, and by about 0.3 e at most, in perchlorates, where our DFT code's match a calculation with all the electrons."}, "notes": ["Sites are numbered by element in the order of the structure's list, and are given only where an element's atoms differ by 0.05 e or more.", "A Bader charge is not an oxidation state: in a salt it's usually smaller, and in an alloy it also counts how the atoms share the space.", "Our own script averages the atoms' charges, and gives any maximum of the density on a bond between two like atoms of a non-metal or metalloid to those atoms.", "Electrons between the atoms, as in an electride, count as an atom's unless the density has a maximum there.", "The values leave out spin–orbit coupling."], "structure": {"cell": {"a": 4.404, "b": 19.025, "c": 13.557}, "sites": [["La", "4a", 0, 0.1129, 0], ["La", "4a", 0, 0.1322, 0.375], ["Y", "4a", 0, 0.2027, 0.6697], ["Mg", "4a", 0, 0.4472, 0.2331], ["Te", "4a", 0, 0.047, 0.6184], ["Te", "4a", 0, 0.2861, 0.0133], ["Te", "4a", 0, 0.3116, 0.3306], ["Te", "4a", 0, 0.3622, 0.6829], ["Te", "4a", 0, 0.4945, 0.9124]], "relaxed_in": "r²SCAN+rVV10", "starting_structure": "a calculated one from the Alexandria database"}, "values": {"mean_charges_e": {"La": 1.68, "Y": 1.77, "Mg": 1.59, "Te": -1.34}, "charges_of_unlike_sites_e": {"Te1": -1.42, "Te2": -1.27, "Te3": -1.4, "Te4": -1.3, "Te5": -1.32}, "mean_basin_volumes_Å3": {"La": 24.4, "Y": 16.6, "Mg": 6.8, "Te": 42.3}}, "ground_state": {"method": "r²SCAN+rVV10", "program": "our DFT code", "energy_above_hull_meV_per_atom": 38, "magnetic_order": "none"}, "run_times": {"this_property": ["Our DFT code, r²SCAN+rVV10 single point with Bader charges (18 atoms, 180 k-points): 70 s on 16 vCPUs (Intel Xeon)."]}}